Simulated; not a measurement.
{"formula": "Cs6OCl4", "space_group": "R-3c", "property": "effective masses", "method": {"name": "r²SCAN+rVV10 without spin–orbit coupling or phonons, as the bare bands' conductivity masses, averaged over each edge's carriers at 300 K", "program": "The DFT code and BoltzTraP2 26.3.1", "known_error": "We have no test on bands as narrow as its holes', whose masses depend strongly on the functional, and whose real carriers often hop as small polarons, while in our tests the electrons' masses of 12 semiconductors were 8% off HSE06's."}, "notes": ["A carrier's mass is the harmonic mean over directions.", "The distance to the next band is the least at one k-point, among the states within 0.1 eV of the edge.", "A density-of-states mass gives the effective density of states at 300 K, and can lie under the conductivity mass where a band isn't parabolic.", "The remaining notes are on the crystal's structure and ground state.", "The gap in r²SCAN+rVV10 is typically 20 to 30% too narrow, by our tests."], "caution": "Some of these results are doubtful; see the notes after them.", "structure": {"cell": {"a": 13.091, "c": 16.623}, "sites": [["Cs", "36f", 0.0334, 0.1907, 0.4008], ["O", "6b", 0, 0, 0], ["Cl", "6a", 0, 0, 0.25], ["Cl", "18e", 0.3834, 0, 0.25]], "relaxed_in": "r²SCAN+rVV10", "starting_structure": "a measured one from the Crystallography Open Database"}, "values": {"electron_mass_mₑ": 0.44, "electron_masses_by_direction_mₑ": {"in the ab plane": 0.43, "along c": 0.44}, "electron_density_of_states_mass_mₑ": 0.43, "effective_density_of_conduction_states_at_300_K_per_cm3": 7e+18, "conduction_bottom_at": "Γ", "distance_to_the_next_conduction_band_eV": 0.76, "hole_mass_mₑ": 27, "hole_masses_by_direction_mₑ": {"in the ab plane": 28, "along c": 24}, "hole_density_of_states_mass_mₑ": 21, "effective_density_of_valence_states_at_300_K_per_cm3": 2.4e+21, "valence_top_at": "Γ", "distance_to_the_next_valence_band_eV": 0.0}, "ground_state": {"method": "r²SCAN+rVV10", "program": "dft", "energy_above_hull_meV_per_atom": 7, "magnetic_order": "none"}, "notes_on_the_results": {"notes": ["A check of the slopes at some points suggests that the interpolation makes the holes about 11% too heavy."]}, "run_times": {"this_property": ["r²SCAN+rVV10 single point with band energies, 5 runs (22 atoms, 3×3×3 k-mesh): from 11 s (bands at 14 k-points) to 57 s (bands at 320 k-points) on 16 vCPUs (AMD EPYC), summing to 2.6 min.", "BoltzTraP2, band interpolation and Boltzmann transport (22 atoms, 7 bands, 102 irreducible k-points): 3 s on 4 vCPUs (AMD EPYC).", "Together these used 42 vCPU-minutes."]}}